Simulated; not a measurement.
{"formula": "Hf2Ni3P3", "space_group": "Pnma", "property": "Bader charges", "method": {"name": "r²SCAN, with Bader's analysis of the density", "program": "our DFT code", "known_error": "In our tests on over 100 crystals, our DFT code's and VASP's mean charges of an element differed by 0.01 e in the median, and by about 0.3 e at most, in perchlorates, where our DFT code's match a calculation with all the electrons."}, "notes": ["Sites are numbered by element in the order of the structure's list, and are given only where an element's atoms differ by 0.05 e or more.", "A Bader charge is not an oxidation state: in a salt it's usually smaller, and in an alloy it also counts how the atoms share the space.", "Our own script averages the atoms' charges, and gives any maximum of the density on a bond between two like atoms of a non-metal or metalloid to those atoms.", "Electrons between the atoms, as in an electride, count as an atom's unless the density has a maximum there.", "The values leave out spin–orbit coupling."], "structure": {"cell": {"a": 12.212, "b": 3.591, "c": 9.953}, "sites": [["Hf", "4c", 0.0042, 0.25, 0.1644], ["Hf", "4c", 0.2901, 0.25, 0.0737], ["Ni", "4c", 0.018, 0.25, 0.5958], ["Ni", "4c", 0.283, 0.25, 0.3659], ["Ni", "4c", 0.3349, 0.25, 0.7755], ["P", "4c", 0.1015, 0.25, 0.3973], ["P", "4c", 0.1453, 0.25, 0.762], ["P", "4c", 0.3729, 0.25, 0.555]], "relaxed_in": "r²SCAN", "starting_structure": "a calculated one from the Materials Project"}, "values": {"mean_charges_e": {"Hf": 1.81, "Ni": -0.07, "P": -1.13}, "charges_of_unlike_sites_e": {"Hf1": 1.78, "Hf2": 1.84, "Ni1": -0.03, "Ni2": -0.16, "Ni3": -0.04, "P1": -0.92, "P2": -1.12, "P3": -1.36}, "mean_basin_volumes_Å3": {"Hf": 12.7, "Ni": 11.0, "P": 16.9}}, "ground_state": {"method": "r²SCAN", "program": "our DFT code", "energy_above_hull_meV_per_atom": 0, "magnetic_order": "none"}, "run_times": {"this_property": ["Our DFT code, r²SCAN single point with Bader charges (32 atoms, 216 k-points): 85 s on 16 vCPUs (AMD EPYC)."]}}